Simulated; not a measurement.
{"formula": "Ca3La2Ir3O14", "space_group": "C2/m", "property": "band gap", "method": {"name": "HSE06, without phonons or spin–orbit coupling", "program": "dft", "known_error": "In our tests HSE06 left no gap in two magnets that are measured to have one of about 1 eV or more."}, "notes": ["The calculation keeps the crystal's symmetry, so it could miss a gap that needs orbitals or charges to order, or atoms to pair.", "Spin–orbit coupling, which is left out, can open a gap in a partly filled 4d or 5d shell.", "The remaining notes are on the crystal's structure and ground state.", "Without a U, r²SCAN can turn an insulating oxide or halide with moments into a metal.", "The magnetic orders were compared without spin–orbit coupling, which is strong on Ir, and can change which is lowest.", "r²SCAN can give a metal moments that are too large, or that the real one lacks, and can choose the wrong order."], "structure": {"cell": {"a": 12.807, "b": 7.485, "c": 7.398, "beta": 124.96}, "sites": [["Ca", "2a", 0, 0, 0], ["Ca", "2b", 0, 0.5, 0], ["Ca", "2c", 0, 0, 0.5], ["La", "4e", 0.25, 0.25, 0], ["Ir", "2d", 0, 0.5, 0.5], ["Ir", "4f", 0.25, 0.25, 0.5], ["O", "4i", 0.1204, 0, 0.8661], ["O", "4i", 0.1939, 0, 0.4701], ["O", "4i", 0.4082, 0, 0.1854], ["O", "8j", 0.1126, 0.2959, 0.542], ["O", "8j", 0.1365, 0.2671, 0.1882]], "relaxed_in": "r²SCAN", "starting_structure": "a guess, made by putting other elements into another crystal's structure, and relaxing or resizing it with learned potentials"}, "values": {"band_gap_eV": 0.0}, "ground_state": {"method": "r²SCAN", "program": "dft", "energy_above_hull_meV_per_atom": 0, "band_gap_eV": 0.0, "band_gap_with_spin_orbit_eV": 0.0, "magnetic_order": "antiferromagnetic"}, "notes_on_the_results": {"notes": ["The valence and conduction bands overlap, by at least 0.44 eV.", "The remaining notes are on the crystal's structure and ground state.", "Spin–orbit coupling takes the ground state's density of states at the Fermi level from 0.07 to 0.17 per eV per atom."]}, "run_times": {"this_property": ["HSE06 single point with band energies, 2 runs (44 atoms, 30 k-points, bands at 6 k-points, spin-polarised): 26 to 33 min each on 32 vCPUs (AMD EPYC).", "PBEsol+U single point, 6 runs (44 atoms, 4 k-points, spin-polarised): 18 to 27 s each on 4 vCPUs (AMD EPYC), summing to 2.3 min.", "PBEsol+U search for the lowest filling of the orbitals (44 atoms, 4 k-points, spin-polarised, light settings): 4.0 min on 4 vCPUs (AMD EPYC).", "Together these used 32 vCPU-hours."]}}